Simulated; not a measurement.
{"formula": "Na5Ti2Si2O9(PO4)", "space_group": "P-1", "property": "effective masses", "method": {"name": "r²SCAN without spin–orbit coupling or phonons, as the bare bands' conductivity masses, averaged over each edge's carriers at 300 K", "program": "The DFT code and BoltzTraP2 26.3.1"}, "notes": ["A carrier's mass is the harmonic mean over directions.", "The distance to the next band is the least at one k-point, among the states within 0.1 eV of the edge.", "A density-of-states mass gives the effective density of states at 300 K, and can lie under the conductivity mass where a band isn't parabolic.", "Values are capped at 50 mₑ. A heavier mass is only rough, and the interpolation's noise can make it far too light.", "Coordinates of k are in the reciprocal axes of the conventional cell.", "The remaining notes are on the crystal's structure and ground state.", "In a wide-gap oxide of Ti, V, Nb, Ta, Mo or W, the gap in r²SCAN is typically 0 to 15% below the measured edge of absorption, by our tests."], "caution": "Some of these results are doubtful; see the notes after them.", "values": {"electron_mass_mₑ": "over 50", "electron_masses_by_direction_mₑ": {"at 5° from b": 28, "at 5° from a": "over 50", "normal to the ab plane": "over 50"}, "electron_density_of_states_mass_mₑ": 18, "effective_density_of_conduction_states_at_300_K_per_cm3": 2e+21, "conduction_bottom_at": "near k = (0.16, 0.05, −0.04)", "distance_to_the_next_conduction_band_eV": 0.03, "hole_mass_mₑ": 12, "hole_masses_by_direction_mₑ": {"at 13° from [110]": 4.5, "at 2° from [1−10]": 29, "normal to the ab plane": "over 50"}, "hole_density_of_states_mass_mₑ": 9.0, "effective_density_of_valence_states_at_300_K_per_cm3": 6.8e+20, "valence_top_at": "zone-boundary point k = (0.5, −0.5, 0)", "distance_to_the_next_valence_band_eV": 0.02}, "structure": {"cell": {"a": 5.393, "b": 7.086, "c": 14.453, "alpha": 99.94, "beta": 96.61, "gamma": 90.6}, "sites": [["Na", "2i", 0.1753, 0.4223, 0.2323], ["Na", "2i", 0.2431, 0.7414, 0.4166], ["Na", "2i", 0.2425, 0.1192, 1.0024], ["Na", "2i", 0.3229, 0.0316, 0.638], ["Na", "2i", 0.3261, 0.5401, 0.6032], ["Ti", "2i", 0.1729, 0.9299, 0.2216], ["Ti", "2i", 0.2229, 0.6176, 0.0105], ["Si", "2i", 0.3233, 0.7953, 0.8233], ["Si", "2i", 0.3529, 0.3585, 0.8019], ["P", "2i", 0.1778, 0.2263, 0.4311], ["O", "2i", 0.0524, 0.8721, 0.7919], ["O", "2i", 0.082, 0.4236, 0.0682], ["O", "2i", 0.0986, 0.2388, 0.7562], ["O", "2i", 0.1022, 0.7753, 0.5592], ["O", "2i", 0.1374, 0.829, 0.0911], ["O", "2i", 0.2345, 0.0343, 0.3647], ["O", "2i", 0.2511, 0.4014, 0.3888], ["O", "2i", 0.3197, 0.5703, 0.7687], ["O", "2i", 0.3313, 0.2304, 0.5279], ["O", "2i", 0.3606, 0.7999, 0.9358], ["O", "2i", 0.4121, 0.3937, 0.9173], ["O", "2i", 0.411, 0.7278, 0.2501], ["O", "2i", 0.4541, 0.0942, 0.2113]], "relaxed_in": "r²SCAN", "starting_structure": "a calculated one from the Materials Project"}, "ground_state": {"method": "r²SCAN", "program": "dft", "energy_above_hull_meV_per_atom": 0, "magnetic_order": "none"}, "notes_on_the_results": {"notes": ["Electrons, whose edge lies at a point near k = (0.16, 0.05, −0.04): 28.3 mₑ at 5° from b, 130 at 5° from a and 2500 normal to the ab plane, with a harmonic mean of 69. Their density-of-states mass, with all bands and valleys, is 18.3 mₑ. At the edge's own wavevector, the next band lies 0.10 eV higher. Among the states within 0.1 eV of the edge, that vertical distance falls to about 0.03 eV.", "Holes, whose edge lies at the zone-boundary point k = (0.5, −0.5, 0): 4.46 mₑ at 13° from [110], 29.3 at 2° from [1−10] and 23000 normal to the ab plane, with a harmonic mean of 11.6. Their density-of-states mass, with all bands and valleys, is 9.01 mₑ. At the edge's own wavevector, the next band lies 0.15 eV lower. Among the states within 0.1 eV of the edge, that vertical distance falls to about 0.02 eV."], "on_the_method": {"known_error": "We have no test on bands as narrow as its electrons' and holes', whose masses depend strongly on the functional, and whose real carriers often hop as small polarons."}}, "run_times": {"this_property": ["r²SCAN single point with band energies, 5 runs (46 atoms, 24 k-points): from 11 s (bands at 2 k-points) to 73 s (bands at 320 k-points) on 16 vCPUs (AMD EPYC), summing to 3.7 min.", "BoltzTraP2, band interpolation and Boltzmann transport (46 atoms, 13 bands, 248 irreducible k-points): 5 s on 4 vCPUs (Intel Xeon).", "Together these used 59 vCPU-minutes."]}}